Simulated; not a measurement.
{"step": "a step that forms Hf4–H269, which the search gave in place of the O vacancy + H₂ → 2 H on its cations", "site": "a vacancy of O", "place": "0.8 Å into the monoclinic HfO₂ from interface 2, monoclinic HfO₂(001) over amorphous SiO₂", "stack": "monoclinic HfO₂(001) on amorphous SiO₂", "model": "The clean cell has 267 atoms and is 11.5 × 11.6 Å in the plane. It repeats 13 Å of monoclinic HfO₂ and 14 Å of amorphous SiO₂, with no vacuum. The periodic stack has 13 Å of monoclinic HfO₂(001), at its own lattice, and 14 Å of amorphous SiO₂, with two abrupt interfaces and no hydrogen. The glass was melted and quenched between the crystal's faces, with springs to keep the crystal whole, on the learned potential NEP89, and then annealed on the learned potential PET-MAD, while a restraint kept the layers from polarising along the normal. This one was chosen from 8 that r²SCAN relaxed, by their energies, gaps, built-in fields and odd coordinations. r²SCAN aged it by keeping whichever of 377 local disturbances lowered it, and relaxed its atoms and its period. It is one model of many possible local structures.", "method": "Plane-wave PAW DFT in our DFT code, with waves that fade out about a cutoff of 510 eV and end at 561, the one k-point (¼, ¼, ¼) and 0.01 eV of Gaussian smearing. A model of springs sketched routes for this step, with its possible partners and the sides from which they meet. PET-MAD and another learned potential followed those, and proposed 1 route. The meta-GGA r²SCAN took a single point at each one's top, and relaxed the ends of each, with all atoms free in a fixed lattice. It ran a climbing-image nudged elastic band of five inner images on 1 of them. The screened hybrid HSE06 then relaxed that route's ends and band again. The values in the double range-separated hybrid HISS are single points on HSE06's structures. The values in r²SCAN+rVV10 and the GGA RPBE are single points on r²SCAN's structures. The periodic images of each stage's fitted dipole are removed by this study's own model of layered dielectrics. Every functional's start, top and end were solved with a search for lower electronic states. This is one step at one site of one model, and another mechanism can be lower. The energies have no vibrations, tunnelling or temperature.", "known_errors": "Against 10 measured activation energies of H₂'s reaction with dangling bonds and of the H's loss, with zero-point terms, HSE06 was 0.35 eV off on average (16% of their size). That missed our marks, but beat predicting no change between like cases. The others' mean misses were: HISS 0.36 eV (17%), r²SCAN 0.39 eV (18%). At the Si and Ge of a channel, its barriers counted from H₂ in the gas were on average 0.33 eV too low (21%), and its energies to free an H atom 0.48 eV too high (18%). Some of the measured barriers count from H₂ dissolved in the oxide, which could move that first error by 0.1 eV (6%) either way. Those are all in Si, SiGe, SiC or SiO₂, and no other material's, passivant's or step's energy was checked. In 162 cases drawn at random, a wider search from another seed found a top over 0.1 eV lower in r²SCAN for 11, by up to 1.05 eV (65% of its barrier). In 124 cases, VASP's r²SCAN barrier on the same structures differed by 0.01 eV on average (0.9%). A site alone was relaxed once from the clean stack's structure, with no search for lower forms. ", "notes": ["The path was begun for the named step, so a more direct one between these ends can be much lower.", "In HSE06 and r²SCAN the step between the relaxed ends differs from its name, as H268–H269 is parted at both ends.", "In HSE06 and r²SCAN the start reacted as it relaxed, so it was relaxed again with Hf7–H268 and Hf4–H269 held apart, at about a learned potential's distance. It is no minimum, and energies that count from it depend on that distance.", "In HSE06 and r²SCAN the program warned that the band's barrier is doubtful.", "In HSE06 and r²SCAN no point of the path is higher than its start, which stands for the top."], "conventions": "The reaction energy is the end's less the start's. Each is this route's own local minimum, with the reactants or the products side by side, and their lowest form can lie well under it. Atoms keep their numbers in the clean stack, but for added ones and the site's own H, which follow those, and z runs across the layers. Each near atom is given in one periodic image, so a bond may cross the cell's edge. An IAO charge is an atom's charge in our DFT code's intrinsic atomic orbitals.", "bonds_in_HSE06": {"formed": ["Hf4–H269"]}, "barrier_eV": {"HSE06": 0.0, "HISS": 0.0, "r²SCAN": 0.0, "r²SCAN+rVV10": 0.0, "RPBE": 0.0}, "reverse_barrier_eV": {"HSE06": 1.67, "HISS": 1.73, "r²SCAN": 1.68, "r²SCAN+rVV10": 1.66, "RPBE": 1.7}, "reaction_energy_eV": {"HSE06": -1.67, "HISS": -1.73, "r²SCAN": -1.68, "r²SCAN+rVV10": -1.66, "RPBE": -1.7}, "eV over the neutral site alone and H₂ in the gas": {"start": {"HSE06": -0.36, "HISS": -0.5, "r²SCAN": -0.43, "r²SCAN+rVV10": -0.54, "RPBE": 0.34}, "top": {"HSE06": -0.36, "HISS": -0.5, "r²SCAN": -0.43, "r²SCAN+rVV10": -0.54, "RPBE": 0.34}, "end": {"HSE06": -2.03, "HISS": -2.24, "r²SCAN": -2.1, "r²SCAN+rVV10": -2.2, "RPBE": -1.36}}, "agreement_of_the_functionals": {"spread_of_the_barrier": "0.00 eV, where HSE06's barrier is 0.00 eV", "all_give_the_reaction_energy_one_sign": true}, "paths": {"HSE06": {"distance_along_it_angstrom": [0.0, 0.3, 0.61, 0.9, 1.22, 1.53, 1.83], "uncorrected_energy_eV": [0.0, -0.62, -1.09, -1.42, -1.6, -1.66, -1.67], "lengths_angstrom": {"Hf4–H269": [2.99, 2.74, 2.41, 2.12, 1.97, 1.94, 1.93], "Hf7–H268": [2.45, 2.14, 1.98, 1.94, 1.92, 1.91, 1.91]}}, "r²SCAN": {"distance_along_it_angstrom": [0.0, 0.31, 0.85, 0.99, 1.67, 1.88, 1.97], "uncorrected_energy_eV": [0.0, -0.63, -1.38, -1.49, -1.67, -1.68, -1.68], "lengths_angstrom": {"Hf4–H269": [2.99, 2.73, 2.16, 2.05, 1.93, 1.93, 1.93], "Hf7–H268": [2.45, 2.13, 1.94, 1.93, 1.9, 1.9, 1.9]}}}, "hydrogen's_vibrations_in_r²SCAN": {"moving_atoms_with_all_others_held": ["H269"], "harmonic_modes_per_cm": {"start": [371, 689, 1680], "top": [371, 689, 1680], "end": [594, 834, 1842]}, "zero_point_energy_to_add_eV": {"barrier": {"H": 0.0, "D": 0.0}, "reverse_barrier": {"H": -0.033, "D": -0.023}, "reaction_energy": {"H": 0.033, "D": 0.023}}}, "electrons_in_HSE06": {"gap of monoclinic HfO₂, eV": 5.68, "start": {"iao_charges": {"H268": -0.3, "H269": -0.3, "Hf7": 1.36, "Hf4": 1.58}, "localised orbitals over the valence edge of monoclinic HfO₂": [{"eV": 0.62, "spin": "both", "filling": 1.0, "largest_shares": {"H269": 0.37, "H268": 0.13, "O143": 0.1, "Hf7": 0.06}}, {"eV": 1.72, "spin": "both", "filling": 1.0, "largest_shares": {"H268": 0.37, "H269": 0.24, "Hf7": 0.06}}]}, "top": {"iao_charges": {"H268": -0.3, "H269": -0.3, "Hf7": 1.36, "Hf4": 1.58}, "localised orbitals over the valence edge of monoclinic HfO₂": [{"eV": 0.62, "spin": "both", "filling": 1.0, "largest_shares": {"H269": 0.37, "H268": 0.13, "O143": 0.1, "Hf7": 0.06}}, {"eV": 1.72, "spin": "both", "filling": 1.0, "largest_shares": {"H268": 0.37, "H269": 0.24, "Hf7": 0.06}}]}, "end": {"iao_charges": {"H268": -0.29, "H269": -0.32, "Hf7": 1.41, "Hf4": 1.53}, "localised orbitals over the valence edge of monoclinic HfO₂": [{"eV": 0.75, "spin": "both", "filling": 1.0, "largest_shares": {"H268": 0.35, "O143": 0.11, "H269": 0.11}}]}}, "ends_in_HSE06": {"start": [{"atom": "H268", "bonds_angstrom": {"Hf2": 1.907, "Hf7": 2.447}, "bond_angles_degrees": [105.1]}, {"atom": "H269", "bonds_angstrom": {"Hf7": 1.859}}, {"atom": "Hf7", "bonds_angstrom": {"H269": 1.859, "O125": 2.021, "O99": 2.055, "O258": 2.15, "O103": 2.167, "O119": 2.21, "H268": 2.447}}, {"atom": "Hf4", "bonds_angstrom": {"O203": 1.954, "O126": 2.026, "O137": 2.106, "O120": 2.147, "O209": 2.182, "O101": 2.199}}], "end": [{"atom": "H268", "bonds_angstrom": {"Hf7": 1.905, "Hf2": 2.075}, "bond_angles_degrees": [116.2]}, {"atom": "H269", "bonds_angstrom": {"Hf4": 1.932, "Hf7": 1.957}, "bond_angles_degrees": [153.9]}, {"atom": "Hf7", "bonds_angstrom": {"H268": 1.905, "H269": 1.957, "O125": 2.058, "O99": 2.073, "O258": 2.142, "O103": 2.156, "O119": 2.19}}, {"atom": "Hf4", "bonds_angstrom": {"H269": 1.932, "O203": 1.956, "O126": 2.023, "O209": 2.185, "O120": 2.186, "O137": 2.234, "O101": 2.319}}]}, "near_atoms_in_HSE06_angstrom": {"start": {"H269": [0.0, 0.0, 0.0], "Hf7": [1.1, 0.28, 1.47], "H268": [1.67, -1.56, -0.04], "O258": [2.25, 1.26, -0.06], "O125": [0.12, 2.02, 1.72], "O207": [0.22, 2.54, -1.12], "Si173": [1.57, 1.76, -1.5], "O203": [-2.21, -1.55, -0.81], "Hf4": [-2.66, -0.93, 0.99], "O148": [1.5, 0.53, -2.57], "O209": [-2.92, 0.96, -0.06], "O99": [-0.09, -0.23, 3.07], "O119": [1.98, -1.5, 2.46], "O120": [-2.55, 0.69, 2.4], "O143": [0.36, -3.57, 0.21], "Si182": [1.79, -0.99, -3.0], "Hf2": [1.97, -3.07, 1.09], "O230": [2.78, -1.71, -1.98], "O126": [-2.1, -2.74, 1.7], "O103": [2.84, 1.01, 2.54], "Hf13": [-0.92, 1.65, 3.54], "Si172": [4.07, -1.44, -1.1], "Si180": [-4.42, 0.6, -0.6], "Hf1": [4.22, 1.38, 0.81], "O193": [3.94, -2.39, 0.26], "O137": [-4.57, -0.89, 0.12], "O101": [-4.08, -1.4, 2.61]}, "top, those over 0.1 Å from the start": {}, "end, those over 0.1 Å from the start": {"H269": [-0.64, -0.42, 0.78], "Hf7": [1.08, 0.17, 1.48], "H268": [1.3, -1.27, 0.26], "O258": [2.16, 1.19, -0.06], "O125": [0.05, 1.95, 1.66], "O203": [-2.2, -1.5, -0.9], "Hf4": [-2.51, -0.91, 0.94], "O99": [0.05, -0.17, 3.25], "Si182": [1.7, -1.02, -2.93], "O230": [2.57, -1.69, -1.76], "O193": [3.86, -2.34, 0.32]}}, "run_times": ["r²SCAN relaxation in our DFT code (267 atoms): 128 s on 16 vCPUs (AMD EPYC).", "r²SCAN single point with a search for lower states in our DFT code, 4 runs (266 to 268 atoms): 174 to 799 s each on 32 vCPUs (AMD EPYC, Intel Xeon).", "sketches of the reaction's routes from a model of springs: 4 s on 2 vCPUs (AMD EPYC).", "searches for saddles and their ends with a learned potential, and not DFT (268 atoms): 13 s on one shared H100.", "search of the reaction's routes with the learned potential PET-MAD (268 atoms): 857 s on 16 vCPUs (Intel Xeon).", "r²SCAN single point in our DFT code (268 atoms): 62 s on 16 vCPUs (AMD EPYC 9R45).", "r²SCAN relaxation of a reaction's end in our DFT code, 4 runs (266 to 268 atoms): 195 to 1,095 s each on 16 vCPUs (AMD EPYC, Intel Xeon).", "r²SCAN elastic band in our DFT code (268 atoms): 719 s on 32 vCPUs (Intel Xeon).", "HSE06 relaxation in our DFT code (267 atoms): 445 s on 32 vCPUs (AMD EPYC).", "HSE06 single point with a search for lower states in our DFT code (267 atoms): 61 s on one H200.", "HSE06 relaxation of a reaction's end in our DFT code, 2 runs (266 to 268 atoms): 24 to 27 s each on one H100.", "HSE06 relaxation of a reaction's end in our DFT code, 2 runs (268 atoms): 279 to 546 s each on 32 vCPUs (AMD EPYC, Intel Xeon).", "HSE06 elastic band in our DFT code (268 atoms): 62 s on one H100.", "HSE06 single point with a search for lower states in our DFT code, 3 runs (266 to 268 atoms): 63 to 76 s each on one H100.", "HISS single point with a search for lower states in our DFT code, 3 runs (266 to 268 atoms): 82 to 98 s each on one H100.", "HISS single point with a search for lower states in our DFT code (267 atoms): 89 s on one H200.", "RPBE single point with a search for lower states in our DFT code, 4 runs (266 to 268 atoms): 93 to 533 s each on 32 vCPUs (AMD EPYC, Intel Xeon).", "r²SCAN+rVV10 single point with a search for lower states in our DFT code, 4 runs (266 to 268 atoms): 123 to 1,040 s each on 32 vCPUs (AMD EPYC, Intel Xeon).", "r²SCAN displacements of hydrogen in our DFT code, 2 runs (268 atoms): 379 to 560 s each on 16 vCPUs (Intel Xeon)."]}